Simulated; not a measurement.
{"formula": "BaSc4S6", "space_group": "Cmcm", "property": "Bader charges", "method": {"name": "r²SCAN, with Bader's analysis of the density", "program": "our DFT code", "known_error": "In our tests on over 100 crystals, our DFT code's and VASP's mean charges of an element differed by 0.01 e in the median, and by about 0.3 e at most, in perchlorates, where our DFT code's match a calculation with all the electrons."}, "notes": ["Sites are numbered by element in the order of the structure's list, and are given only where an element's atoms differ by 0.05 e or more.", "A Bader charge is not an oxidation state: in a salt it's usually smaller, and in an alloy it also counts how the atoms share the space.", "Our own script averages the atoms' charges, and gives any maximum of the density on a bond between two like atoms of a non-metal or metalloid to those atoms.", "Electrons between the atoms, as in an electride, count as an atom's unless the density has a maximum there."], "values": {"mean_charges_e": {"Ba": 1.45, "Sc": 1.76, "S": -1.41}, "charges_of_unlike_sites_e": {"Sc1": 1.79, "Sc2": 1.72, "S1": -1.53, "S2": -1.28, "S3": -1.5, "S4": -1.33}, "mean_basin_volumes_Å3": {"Ba": 24.2, "Sc": 10.7, "S": 27.1}}, "structure": {"cell": {"a": 3.804, "b": 12.357, "c": 19.557}, "sites": [["Ba", "4c", 0, 0.1593, 0.25], ["Sc", "8f", 0, 0.0952, 0.6256], ["Sc", "8f", 0, 0.3633, 0.5389], ["S", "4a", 0, 0, 0], ["S", "4c", 0, 0.8526, 0.25], ["S", "8f", 0, 0.2701, 0.0827], ["S", "8f", 0, 0.4624, 0.6512]], "relaxed_in": "r²SCAN", "starting_structure": "a calculated one from the Alexandria database"}, "ground_state": {"method": "r²SCAN", "program": "our DFT code", "energy_above_hull_meV_per_atom": 53, "magnetic_order": "none"}, "run_times": {"this_property": ["Our DFT code, r²SCAN single point with Bader charges (22 atoms, 216 k-points): 25 s on 16 vCPUs (AMD EPYC)."]}}